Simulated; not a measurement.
{"formula": "SrAlTcO5", "space_group": "C2/c", "property": "effective masses", "method": {"name": "r²SCAN without spin–orbit coupling or phonons, as the bare bands' conductivity masses, averaged over each edge's carriers at 300 K", "program": "The DFT code and BoltzTraP2 26.3.1", "known_error": "Our tests don't cover masses that fail their checks, or that are from a gap under 0.1 eV."}, "notes": ["Carrier masses, by BoltzTraP2 on the DFT code's bands in r²SCAN without spin–orbit coupling, whose gap is 0.10 eV. They are averaged over the carriers in all of a band edge's valleys at 300 K, with one relaxation time. The figures in these notes are only a guide, and aren't given as values.", "The remaining notes are on the crystal's structure and ground state.", "r²SCAN can choose the wrong magnetic order, or give one to a crystal that really has none."], "caution": "Some of these results are doubtful; see the notes after them.", "structure": {"cell": {"a": 6.821, "b": 9.091, "c": 7.267, "beta": 114.56}, "sites": [["Sr", "4e", 0, 0.3316, 0.25], ["Al", "4e", 0, 0.6894, 0.25], ["Tc", "4a", 0, 0, 0], ["O", "4e", 0, 0.0505, 0.25], ["O", "8f", 0.0954, 0.2039, 0.6015], ["O", "8f", 0.1996, 0.4343, 0.9063]], "relaxed_in": "r²SCAN", "starting_structure": "a calculated one from the Alexandria database"}, "values": {"electron_mass_mₑ": null, "hole_mass_mₑ": null}, "ground_state": {"method": "r²SCAN", "program": "dft", "energy_above_hull_meV_per_atom": 60, "magnetic_order": "antiferromagnetic"}, "notes_on_the_results": {"notes": ["Electrons: 0.11 mₑ along c, 7.60 normal to the bc plane and 18.5 along b, with a harmonic mean of 0.34. Their density-of-states mass, with all bands and valleys, is 3.84 mₑ. At the edge's own wavevector, the next band of its spin lies 0.19 eV higher. Among the states within 0.1 eV of the edge, that vertical distance falls to zero.", "Holes: 0.19 mₑ along c, 3.36 normal to the bc plane and 7.26 along b, with a harmonic mean of 0.53. Their density-of-states mass, with all bands and valleys, is 4.52 mₑ. At the edge's own wavevector, the next band of its spin lies 0.20 eV lower. Among the states within 0.1 eV of the edge, that vertical distance falls to zero.", "The magnetic cell is twice as large as the crystal's primitive cell. That folds the bands, so the next band can be the same one, brought from another wavevector.", "With a gap under 0.1 eV the masses are unsure, since a slight error in the levels could close it, or change a light mass greatly.", "A check of the slopes at some points suggests that the interpolation makes the holes about 9% too light.", "The remaining notes are on the crystal's structure and ground state.", "Without a U, the gap in r²SCAN of a compound with moments on an open d shell can be several times too narrow."]}, "run_times": {"this_property": ["r²SCAN single point with band energies, 7 runs (32 atoms, 96 k-points, spin-polarised): from 19 s (bands at 50 k-points) to 65 s (bands at 320 k-points) on 16 vCPUs, summing to 5.5 min.", "BoltzTraP2, band interpolation and Boltzmann transport (32 atoms, 12 bands, 778 irreducible k-points): 25 s on 4 vCPUs (Intel Xeon).", "Together these used 90 vCPU-minutes."]}}